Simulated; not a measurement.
{"formula": "MgHfTeO6", "space_group": "P-31c", "property": "orbital make-up of the electronic states", "method": {"name": "r²SCAN, with Löwdin's projections of the states", "program": "our DFT code", "known_error": "In our tests on 61 crystals, our DFT code and VASP agreed within 0.05 eV on a centre and 1 point on a share nine times in ten, but another choice of orbitals often changes a share by 10 to 60% of itself, and typically moves a centre by 0.1 eV, or by 0.3 for an early metal's d and 0.7 for a metal's p."}, "notes": ["Our DFT code projects the states on free atoms' orbitals, made orthogonal by Löwdin's method, and our own script averages over energy, so counts and shares are approximate.", "A shell's centre is the mean energy of the middle 80% of its filled states, over all its element's atoms, and its marks are the means around their 10% and 90% points. Its count includes its share of the bonds, so a formally empty shell has one too.", "What a shell has below the lowest energy that is counted, as in the 2s bands of N, O and F, is left out, so its count can be short.", "Energies are from the valence-band top, and states are counted down to −12 eV, or −17 for Te 5s. A shell may have gaps between its marks, so its centre is a mean and needn't be a level. Weight in a distant band can pull a mark far out, and the centre too.", "The shares of the highest filled and the lowest empty state are means over any states that are degenerate with them. Those within 0.3 eV can differ, since a flatter band nearby can outweigh that state.", "The rest of the states lies in shells that aren't named, such as most elements' outer s, or in no orbital, as between the atoms. At the lowest empty state it is so large that the named shells are a poor description. Most metals' empty p shells aren't projected on, so their neighbours' counts and shares take in part of that weight.", "These states are calculated without spin–orbit coupling, which would split Hf 5d and Te 5p.", "The remaining notes are on the crystal's structure and ground state.", "The gap in r²SCAN is typically 20 to 30% too narrow, by our tests."], "values": {"filled_shells": {"Hf 5d": {"electrons_per_atom": 1.6, "centre_eV": -3.15, "lower_mark_eV": -5.5, "upper_mark_eV": -1.0}, "Te 5s": {"electrons_per_atom": 0.7, "centre_eV": -9.01, "lower_mark_eV": -9.5, "upper_mark_eV": -8.1}, "Te 5p": {"electrons_per_atom": 1.2, "centre_eV": -5.21, "lower_mark_eV": -5.6, "upper_mark_eV": -4.0}, "O 2p": {"electrons_per_atom": 5.0, "centre_eV": -2.2, "lower_mark_eV": -5.2, "upper_mark_eV": -0.4}}, "shares_within_0.3_eV_of_the_valence_band_top_percent": {"O 2p": 97, "Hf 5d": 1, "the rest": 2}, "shares_within_0.3_eV_of_the_conduction_band_bottom_percent": {"O 2p": 30, "Te 5s": 26, "Hf 5d": 12, "the rest": 33}, "shares_of_the_highest_filled_state_percent": {"O 2p": 98, "Hf 5d": 1, "the rest": 1}, "shares_of_the_lowest_empty_state_percent": {"O 2p": 26, "Te 5s": 24, "Hf 5d": 9, "the rest": 41}}, "structure": {"cell": {"a": 5.253, "c": 8.971}, "sites": [["Mg", "2b", 0, 0, 0], ["Hf", "2c", "1/3", "2/3", 0.25], ["Te", "2d", "2/3", "1/3", 0.25], ["O", "12i", 0.0227, 0.3619, 0.6323]], "relaxed_in": "r²SCAN", "starting_structure": "a calculated one from the Alexandria database"}, "ground_state": {"method": "r²SCAN", "program": "our DFT code", "energy_above_hull_meV_per_atom": 103, "magnetic_order": "none"}, "run_times": {"this_property": ["Our DFT code, r²SCAN single point with density of states (18 atoms, 108 k-points, 1,008-point k-mesh for the density of states): 17 s on 16 vCPUs (AMD EPYC)."]}}